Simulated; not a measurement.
{"formula": "Cs3NpSe4", "space_group": "Cmmm", "property": "refractive index and optical absorption", "method": {"name": "r²SCAN+rVV10 by independent particles, moved to HSE06's gap, without excitons, local fields, phonons or spin–orbit coupling", "program": "dft", "known_error": "We have no test on magnets, and in our tests on 54 other crystals with direct gaps over 1.2 eV, it missed the refractive index measured below the gap by 3% on average."}, "notes": ["In a magnet one shift for all transitions is crude, and those within an ion's own shell, which colour many such crystals, are missing. Its magnetic order, with its orbitals, has less symmetry than the given structure, and so adds to any difference between polarisations. Domains, or warmth, would average that part out. With Np, spin–orbit coupling could lower the edge by anything from almost nothing to about 1.2 eV, and no value from this spectrum is corrected for that. If p, d or f levels of Np form a band edge, spin–orbit coupling mixes them, which can brighten a weak or forbidden transition, though not one that parity forbids, and can shrink the spread between polarisations. r²SCAN+rVV10 misplaces the f levels of Np, so the transitions from or to them are unreliable.", "Spin–orbit coupling, which is left out, splits a partly filled f shell, and may change the gap and this spectrum markedly.", "The onsets share the error of HSE06's gap. We have no test on such magnets, and in our tests on four magnetic dioxides of actinides HSE06 missed the measured gap by 0.3 eV on average.", "The remaining notes are on the crystal's structure and ground state.", "A partly filled 5f shell has several states in r²SCAN, and a calculation can end in one that is up to 0.1 eV per atom above the lowest, with another gap and another ranking of the magnetic orders.", "The ground state's moments on neptunium are the spins alone, without the orbital moments that spin–orbit coupling brings. The real moments on neptunium, and their order, may be quite different, or they may vanish.", "r²SCAN puts the filled 5f levels of neptunium too high and the empty ones too low, so the real gap may be much wider than r²SCAN's.", "r²SCAN+rVV10 can choose the wrong magnetic order, or give one to a crystal that really has none."], "caution": "Some of these results are doubtful; see the notes after them.", "structure": {"cell": {"a": 9.945, "b": 14.046, "c": 4.411}, "sites": [["Cs", "2a", 0, 0, 0], ["Cs", "4f", 0.25, 0.25, 0.5], ["Np", "2b", 0.5, 0, 0], ["Se", "4h", 0.3091, 0, 0.5], ["Se", "4i", 0, 0.3125, 0]], "relaxed_in": "r²SCAN+rVV10", "starting_structure": "a calculated one from the Alexandria database"}, "values": {"refractive_index_at_long_wavelengths": 2.44, "electronic_permittivity": 5.95, "refractive_index_at_589_nm": 2.4, "refractive_index_at_589_nm_by_polarisation": {"along a": 2.26, "along b": 2.44, "along c": 2.54}, "birefringence_at_long_wavelengths": 0.39, "birefringence_at_589_nm": 0.265, "abbe_number": null, "onset_of_direct_absorption_at_1_per_μm_eV": 1.09, "onset_above_band_gap_eV": 0.16, "onset_of_direct_absorption_at_10_per_μm_eV": 1.52, "direct_absorption_at_589_nm_per_μm": 9.6, "efficiency_of_an_ideal_solar_cell_0.5_μm_thick_by_direct_absorption_percent": 27.4}, "ground_state": {"method": "r²SCAN+rVV10", "program": "dft", "energy_above_hull_meV_per_atom": 99, "magnetic_order": "antiferromagnetic"}, "notes_on_the_results": {"notes": ["Every transition is moved up by 0.30 eV, which makes the least direct gap 0.97 eV, as in HSE06. The band gap in HSE06 is 0.94 eV, and without phonons nothing is absorbed between the two.", "The transition across r²SCAN+rVV10's least direct gap is weak: its Kane energy 2|p|²/m is 0.03 eV, as a mean over polarisations (0.00 along a, 0.10 along b and 0.00 along c). The first transition at that point whose mean Kane energy is 1 eV or more lies 2.22 eV higher.", "Some polarisation reaches 1 per μm at 1.01 eV, and at 1.27 eV all of them do, a spread of 0.26 eV. By axis, it is first reached at 1.26 eV along a, 1.03 eV along b and 1.01 eV along c.", "Up to 8 eV, the mean ε₂, smoothed by 0.1 eV, has 5 peaks, of which the lowest in energy and the most prominent are 3.2 at 1.5 eV, 4.1 at 3.3 eV, 3.9 at 5.2 eV and 4.2 at 7.0 eV.", "Light of 589 nm lies above the direct gap, so the index there is the real part of a complex one, which we haven't tested and which can change fast with the wavelength. The mean index rises by 0.2631 from 656 to 486 nm, for an Abbe number of 5.3, which doesn't count, since the crystal absorbs at or near those wavelengths.", "Sunlight (AM1.5G) offers 51.6 mA/cm² above the band gap of 0.94 eV, of which a film 500 nm thick on a mirror, with no reflection at its front, absorbs 46.0. With only the radiative loss of a perfect absorber with that gap, a film's efficiency would be 27.4%.", "The order of its spins splits polarisations that the given structure makes alike, so the spread of the onsets is unsure, and the birefringence may owe something to that order.", "The remaining notes are on the crystal's structure and ground state.", "The ground state's band edges weren't searched for again with spin–orbit coupling, so its gap with that may be too wide."]}, "run_times": {"this_property": ["HSE06 single point with band energies, 2 runs (32 atoms, 6 k-points, bands at 2 k-points, spin-polarised): 2.2 to 5.4 h each on 32 vCPUs (Intel Xeon).", "PBEsol+U single point, 2 runs (32 atoms, 6 k-points, spin-polarised): 2.4 to 6.9 min each on 4 vCPUs (Intel Xeon).", "PBEsol+U single point (32 atoms, 6 k-points, spin-polarised): 4.3 min on 16 vCPUs (AMD EPYC).", "PBEsol+U search for the lowest filling of the orbitals (32 atoms, 6 k-points, spin-polarised, light settings): 8.7 min on 16 vCPUs (Intel Xeon).", "r²SCAN+rVV10 single point with independent-particle optics (32 atoms, 48 k-points, 254 empty bands, k·p interpolation between the k-points, spin-polarised): 3.0 h on 32 vCPUs (Intel Xeon).", "r²SCAN+rVV10 single point with independent-particle optics (32 atoms, 48 k-points, 1 k-point for the optics, 103 empty bands, spin-polarised): 4.2 min on 16 vCPUs (AMD EPYC).", "Together these used 343 vCPU-hours."]}}